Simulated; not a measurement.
{"formula": "Na3U2VSe6", "space_group": "C2/m", "property": "electric field gradients and quadrupole couplings", "method": {"name": "r²SCAN", "program": "dft", "known_error": "In our tests on 74 crystals, none a known magnet or with a U, 83 quadrupole couplings lay typically 10% from the measured ones, but small ones can be far off, and in four salts with nearly degenerate d orbitals Fe's Mössbauer splittings were mostly 1.6 to 3 times too large."}, "notes": ["The gradients are for atoms at rest. Vzz is the tensor's principal value of largest size. A coupling is the size of eQVzz/h, for the isotope's tabulated quadrupole moment Q (Stone, IAEA, INDC(NDS)-0833, 2021). A site's number counts its element's sites in the structure's order.", "Spin–orbit coupling is left out, which can move the gradients at and beside U. In our tests it moved some heavy elements' by next to nothing, and Bi's in Bi₂Se₃ by over half.", "The gradients are those of the magnetic state, whose order, uneven filling of the orbitals or slight distortion can give a site a gradient or an asymmetry that the structure's symmetry forbids. Where it makes a site's atoms differ, the largest is given. An NQR line leaves out the hyperfine field of that order, which would split it.", "The remaining notes are on the crystal's structure and ground state.", "A partly filled 5f shell has several states in r²SCAN, and a calculation can end in one that is up to 0.1 eV per atom above the lowest, with another gap and another ranking of the magnetic orders.", "The ground state's moments on uranium are the spins alone, without the orbital moments that spin–orbit coupling brings. The real moments on uranium, and their order, may be quite different, or they may vanish.", "r²SCAN puts the filled 5f levels of uranium too high and the empty ones too low, so the real gap may be much wider than r²SCAN's.", "r²SCAN can choose the wrong magnetic order, or give one to a crystal that really has none."], "caution": "Some of these results are doubtful; see the notes after them.", "values": {"sites": {"Na1": {"Vzz_1e21_V_per_m2": 0.49, "asymmetry": 0.73, "Vzz_axis": "towards a neighbouring Se", "isotope": "23Na", "quadrupole_coupling_size_MHz": 1.23, "highest_NQR_line_MHz": 0.665}, "Na2": {"Vzz_1e21_V_per_m2": -0.29, "asymmetry": 0.42, "Vzz_axis": "at 25° to its shortest bond (to Se)", "isotope": "23Na", "quadrupole_coupling_size_MHz": 0.727, "highest_NQR_line_MHz": 0.374}, "U": {"Vzz_1e21_V_per_m2": null}, "V": {"Vzz_1e21_V_per_m2": -0.98, "asymmetry": 0.85, "isotope": "51V", "quadrupole_coupling_size_MHz": 1.24, "highest_NQR_line_MHz": 0.245}, "Se1": {"Vzz_1e21_V_per_m2": 5.72, "asymmetry": 0.1}, "Se2": {"Vzz_1e21_V_per_m2": 6.56, "asymmetry": 0.37}}}, "structure": {"cell": {"a": 7.135, "b": 12.148, "c": 7.348, "beta": 108.95}, "sites": [["Na", "2a", 0, 0, 0], ["Na", "4g", 0, 0.3324, 0], ["U", "4h", 0, 0.1681, 0.5], ["V", "2d", 0, 0.5, 0.5], ["Se", "4i", 0.2578, 0, 0.7238], ["Se", "8j", 0.2341, 0.3411, 0.7304]], "relaxed_in": "r²SCAN", "starting_structure": "a calculated one from the Alexandria database"}, "ground_state": {"method": "r²SCAN", "program": "dft", "energy_above_hull_meV_per_atom": 12, "magnetic_order": "ferromagnetic", "kind_of_order_is_decided_in_this_method": false}, "notes_on_the_results": {"notes": ["In 10²¹ V/m², Vzz comes out as −5.42 (asymmetry 0.70) at U. That isn't given as a value, since the f shell may be partly filled, and this calculation can't be relied on for which of its orbitals are filled.", "Where the asymmetry is near 1, Vzz's sign and axis say little.", "The remaining notes are on the crystal's structure and ground state.", "The magnetic order is undecided, since the lowest states are too close to rank with confidence."]}, "run_times": {"this_property": ["r²SCAN single point with electric field gradients (12 atoms, 180 k-points, spin-polarised): 2.1 min on 16 vCPUs (Intel Xeon)."]}}